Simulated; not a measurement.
{"step": "CH3CH(CH3)CH3* → CH3CH(CH2)CH3* + H*", "abbreviations": {"CH3CH(CH2)CH3": "isobutyl, C4H9"}, "face": "θ-CuAl₂(101)", "about": "Part of a network of reactions for the thermal atomic layer deposition of CuAl2 on itself. The slab was cut from the crystal at rev-vdW-DF2's lattice (a = 6.044, c = 4.870 Å), and is 6.3 Å thick, with its lowest 42% of atoms held and Al and Cu outermost. In rev-vdW-DF2 its surface energy is 20% above that of the lowest face that was tried, (001), at chemical potentials midway between those of the film's equilibria with its two neighbouring solids. In rev-vdW-DF2's tests of this slab with Cl, CO and an adatom, a finer k-mesh than the energies' moved an energy of adsorption by up to 0.03 eV (2.5%), a wider cell (where the site was the same) by 0.01 eV (1.1%), and more held layers by 0.11 eV (10.4%), where the percentages are of those energies' mean size. By rev-vdW-DF2's static energies this ending would take up more Al even at the film's Al-poor limit, so a lone fragment here binds to a face that would probably be partly covered. The film is taken to be this form of the crystal, though it may grow in another, or be amorphous.", "method": "Plane-wave PAW DFT in our DFT code. rev-vdW-DF2 made the structures and vibrations, from starts that learned potentials proposed, and r²SCAN+rVV10, optB88-vdW and RPBE are single points on those structures. optB88-vdW is close kin to rev-vdW-DF2, so their agreement shows little, and RPBE has no dispersion, so it binds large fragments too weakly. A star marks what is adsorbed. Each fragment is alone in its cell on a clean face, where a film that grows is crowded and rough. Energies are electronic, with no zero-point energy unless they say so. The slab is Al48Cu24, with its lowest 30 atoms held, in a cell of 1.41 nm² by 25 Å, with a dipole correction. Its k-mesh is 2×2 shifted for structures and 3×3 shifted for energies, which are extrapolated from a Gaussian smearing of 0.2 eV. Each energy had a search for lower electronic states. rev-vdW-DF2's also tested for a magnet, and the other methods have spin only where it found one. Wavenumbers are with the slab held still, so by the reduced mass the stretch of a bond to one of its atoms is too low, by up to about half where that atom is much the lighter. Reactants and products are each at their lowest found, and apart, from runs that aren't among those timed here. Free molecules and solids were relaxed in rev-vdW-DF2 too, in cells and meshes of their own, and each method has one cutoff for them and the slab. Atoms count as bonded within 1.22 times the sum of their covalent radii plus 0.1 Å, and hollows of different stacking aren't told apart.", "search": "The learned potential PET-MAD began 18 scans and 40 guesses with the bonds half made, and refined the lowest, which it also tried at 24 other places. Another learned potential climbed from 32 copies of the lowest tops. DFT tried 4 of the lowest paths, and a lower one may exist. Moves between sites and conformers are taken to be faster than the step. One calculator jumped between all these structures, which is the likely cause of any warning on its trajectory's energy.", "known_errors": ["Against 15 barriers of small molecules on Ru, Rh, Ir and NiAl, derived from measurements (three are those of functionals that match molecular beams, one of them RPBE), the mean absolute error was 0.41 eV (46% of the mean size) in rev-vdW-DF2, 0.50 (55%) in r²SCAN+rVV10, 0.35 (39%) in optB88-vdW and 0.16 (18%) in RPBE. On average rev-vdW-DF2 put the 7 from the gas 0.56 eV (77%) too low, the 5 splittings on the surface 0.29 eV (31%) too low and the 3 recombinations 0.28 eV (22%) too high. In rev-vdW-DF2, 29 differences between them of over 0.2 eV (0.87 on average) were 58% off, and 86% had the right sign. So rev-vdW-DF2 missed our pass mark (0.2 eV and 25%, with differences under 50% off and 85% right in sign). RPBE met it. Trends between faces are barely tested. No measured case had a halogen, a precursor or a large ligand, or was on Mo or a silicide.", "A random 162 steps were searched again on PET-MAD alone, about three times as hard and from another seed. In rev-vdW-DF2 its top was over 0.1 eV lower (about 14% of a typical barrier) in 24, and that much higher in 11. Only 10 of the lower ones were converged saddles that lead to the products, and those were at most 0.5 eV lower.", "As a test of the program alone, VASP made r²SCAN+rVV10 single points on the same structures for 1099 steps of smaller fragments without spin. Its barriers differed from our DFT code's by a mean 0.004 eV (0.6% of their mean size), and by at most 0.03."], "outcome": "The top is a saddle that was converged on DFT's forces, with a negative curvature along its mode. DFT relaxations from its two sides gave the structures before and after it. Those could stop at 0.05 eV/Å, so either may be a shelf and no true minimum.", "top_above_the_reactants_eV": {"rev-vdW-DF2": 1.62, "r²SCAN+rVV10": 1.52, "optB88-vdW": 1.69, "RPBE": 1.79, "range": "0.27 eV, 16% of their mean size (0.17 eV without RPBE)"}, "top_above_the_free_molecule_eV": {"rev-vdW-DF2": 1.28, "r²SCAN+rVV10": 1.18, "optB88-vdW": 1.27, "RPBE": 1.96, "range": "0.78 eV, 55% of their mean size (0.10 eV without RPBE)", "signs": "agree"}, "reaction_energy_eV": {"rev-vdW-DF2": 0.22, "r²SCAN+rVV10": -0.01, "optB88-vdW": 0.24, "RPBE": 0.38, "range": "0.39 eV, 184% of their mean size (0.25 eV without RPBE)", "signs": "too near zero to tell"}, "rates": {"about": "By transition-state theory, at kT/h over the highest in free energy of the top and the two sides, with no tunnelling, diffusion or count of equivalent paths. Where two fragments meet, a constant is per site, and is to be multiplied by both coverages. The adsorbate's atoms vibrate harmonically on a rigid slab, with imaginary modes and those under 50 cm⁻¹ raised to that, which understates the entropy of what is loosely bound.", "°C": [200, 300, 400], "forward": {"rev-vdW-DF2_zero_point_change_to_the_top_eV": -0.18, "rev-vdW-DF2_prefactor_over_the_top_at_300_°C_per_s": "6.4e+11", "log10_rate_constant_per_s": {"rev-vdW-DF2": [-3.6, -0.8, 1.1], "r²SCAN+rVV10": [-2.5, 0.0, 1.8], "optB88-vdW": [-4.4, -1.5, 0.5], "RPBE": [-5.4, -2.4, -0.2], "range": [2.9, 2.4, 2.0], "range_without_RPBE": [1.9, 1.5, 1.3]}}, "backward": {"rev-vdW-DF2_zero_point_change_to_the_top_eV": -0.04, "rev-vdW-DF2_prefactor_over_the_top_at_300_°C_per_s": "8.9e+12", "log10_rate_constant_per_s": {"rev-vdW-DF2": [-1.5, 1.1, 2.9], "r²SCAN+rVV10": [-3.0, -0.2, 1.8], "optB88-vdW": [-2.1, 0.6, 2.4], "RPBE": [-1.7, 0.9, 2.7], "range": [1.5, 1.3, 1.1], "range_without_RPBE": [1.5, 1.3, 1.1]}}, "from_the_gas": {"about": "Of an ideal gas that is trapped at every collision, and then either leaves or takes this step, on 15 sites a nm².", "collisions_per_site_and_s_at_10_Pa": [11000.0, 9600.0, 8900.0], "log10_chance_per_collision": {"rev-vdW-DF2": [-15.5, -13.2, -11.6], "r²SCAN+rVV10": [-14.4, -12.3, -10.8], "optB88-vdW": [-15.4, -13.1, -11.5], "RPBE": [-22.7, -19.2, -16.7], "range": [8.3, 6.9, 5.9], "range_without_RPBE": [1.1, 0.9, 0.8]}}}, "in_rev-vdW-DF2": {"apart": {"CH3CH(CH3)CH3*": "no bond to the slab", "CH3CH(CH2)CH3*": "C to 1 Al", "H*": "H to 1 Al and 1 Cu"}, "along_the_path": {"before": {"eV_against_the_top_on_the_structures_mesh": -1.48, "parting_C7–H9_Å": 1.1, "bonded": "no bond to the slab"}, "top": {"eV_against_the_top_on_the_structures_mesh": 0.0, "parting_C7–H9_Å": 1.63, "bonded": "C to 1 Al; H to 1 Al and 1 Cu"}, "after": {"eV_against_the_top_on_the_structures_mesh": -1.07, "parting_C7–H9_Å": 2.86, "bonded": "C to 1 Al; H to 1 Al and 1 Cu"}}, "at_the_top": {"bonds_to_the_slab_Å": {"C7–Al(s)": [2.23], "H9–Cu(s)": [1.72], "H9–Al(s)": [1.77]}, "own_bonds_Å": {"C1–C5": 1.53, "C5–C7": 1.53, "C5–C11": 1.53}, "bader_charge_e": -0.56, "bader_charges_e": {"C1": 0.03, "C5": 0.09, "C7": -0.42, "C11": 0.02}, "work_function_eV": {"clean": 4.6, "with_it": 4.25}, "d_band_centre_of_the_bonded_atoms_when_clean_eV": -3.3, "largest_move_of_a_slab_atom_Å": 0.07, "wavenumbers_cm-1": "947i 28 35 63 87 178 211 235 267 375 397 420 528 765 803 903 926 939 965 1002 1108 1146 1181 1297 1313 1338 1345 1361 1374 1427 1437 1448 1451 2893 2901 2918 2935 2975 2980 2998 3005 3009", "structure_Å": "C1 0.00 0.00 4.54; H2 0.08 -0.83 5.25; H3 0.91 0.61 4.62; H4 -0.86 0.62 4.84; C5 -0.18 -0.53 3.11; H6 0.70 -1.15 2.86; C7 -0.25 0.63 2.13; H8 0.64 1.27 2.14; H9 0.18 -0.39 0.94; H10 -1.16 1.24 2.32; C11 -1.43 -1.41 3.00; H12 -1.38 -2.26 3.70; H13 -1.54 -1.82 1.98; H14 -2.34 -0.83 3.24; Al(s) -0.76 0.74 -0.04; Cu(s) 0.71 -1.39 -0.36"}}, "notes": ["In RPBE the reactant lies above the free molecule at this structure, so that method's rates here mean little.", "No barrier was sought between the gas and its adsorbed state."], "run_times": ["a search for a fragment's poses with the learned potential PET-MAD (86 atoms): 712 s on 16 vCPUs (Intel Xeon).", "a search for a step's saddles with the learned potential PET-MAD (86 atoms): 1,120 s on 16 vCPUs (AMD EPYC).", "rev-vdW-DF2 search for a saddle and its ends in our DFT code, with the learned potential PET-MAD choosing the steps, 2 runs (86 atoms): 423 to 862 s each on 16 vCPUs (AMD EPYC).", "rev-vdW-DF2 relaxation of a slab in our DFT code (72 atoms): 53 s on 16 vCPUs (Intel Xeon).", "rev-vdW-DF2 single point on a slab in our DFT code, with a search for lower electronic states, 3 runs (72 to 86 atoms): 18 to 295 s each on 16 vCPUs (AMD EPYC, Intel Xeon).", "r²SCAN+rVV10 single point on a slab in our DFT code, with a search for lower electronic states, 2 runs (72 to 86 atoms): 290 to 322 s each on 16 vCPUs (Intel Xeon).", "optB88-vdW single point on a slab in our DFT code, with a search for lower electronic states, 2 runs (72 to 86 atoms): 32 to 101 s each on 16 vCPUs (Intel Xeon).", "RPBE single point on a slab in our DFT code, with a search for lower electronic states, 2 runs (72 to 86 atoms): 27 to 76 s each on 16 vCPUs (AMD EPYC, Intel Xeon).", "searches for saddles and their ends with a learned potential, and not DFT (86 atoms): 15 s on one shared H100.", "rev-vdW-DF2 force constants of an adsorbate by finite differences in our DFT code, 3 runs (86 atoms): 371 to 860 s each on 16 vCPUs (AMD EPYC, Intel Xeon)."]}